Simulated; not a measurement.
{"formula": "CsNaTlBr3", "space_group": "P2_1/m", "property": "relaxed structure and formation energy", "method": {"name": "r²SCAN+rVV10", "program": "our DFT code"}, "notes": ["A learned potential took the relaxation's first steps, and DFT finished it. No distortion of lower symmetry was looked for, except any that an order of spins or orbitals brings, so the crystal may be unstable against one.", "The values with spin–orbit coupling rest on a further run, with no atom moved. All the others leave it out. In our tests on six compounds, our DFT code and VASP differed by 0.01 eV per atom on average in the coupling's effect on the formation energy.", "The hull is built from a list of measured and predicted phases of these elements, in the same method. Most of those were relaxed by a learned potential and then loosely by DFT, which in a few left the potential's cell as it was.", "Without spin–orbit coupling, which lowers free atoms of Tl, Pb, Bi and Po, the cohesive energy is too high.", "A label such as Br1 counts that element's sites, in the structure's order.", "The formation energy is relative to bcc Cs, bcc Na, hcp Tl and solid Br₂.", "Our list of phases has no other structure of this formula, so none was compared.", "Without spin–orbit coupling, the gap in r²SCAN+rVV10 of a halide of Tl or Pb is typically about 10% too narrow.", "With spin–orbit coupling a gap in r²SCAN+rVV10 is usually too narrow, so it needn't be nearer the real one than the gap without."], "caution": "Some of these results are doubtful; see the notes after them.", "values": {"formation_energy_eV_per_atom": -1.544, "energy_above_hull_meV_per_atom": 60, "cohesive_energy_eV_per_atom": 3.0, "band_gap_eV": 3.85, "gap_is_direct": false, "least_direct_gap_eV": 3.92, "density_g_per_cm3": 4.72, "volume_Å3_per_atom": 35.18, "magnetic_order": "none", "formation_energy_with_spin_orbit_eV_per_atom": -1.515, "band_gap_with_spin_orbit_eV": 3.33, "least_direct_gap_with_spin_orbit_eV": 3.41, "dimensions_of_bonding": 3, "is_polar": false, "nearest_neighbours_Å": {"Na–Br": 2.83, "Tl–Br": 3.31, "Cs–Br": 3.58}, "neighbours": {"Cs": "7 Br at 3.58 to 3.87 Å [1 more Br at 4.42 Å]", "Na": "5 Br (1 at 2.83, 2 at 2.85 and 2 at 2.89 Å) and 2 Tl at 3.67 Å [NaBr₅ trigonal bipyramid]", "Tl": "7 Br at 3.31 to 3.54 Å, 2 Tl at 3.50 Å and 2 Na at 3.67 Å", "Br1": "1 Na at 2.83 Å, 3 Tl (2 at 3.41 and 1 at 3.54 Å) and 3 Cs (1 at 3.64 and 2 at 3.71 Å)", "Br2": "1 Na at 2.89 Å, 3 Tl (2 at 3.31 and 1 at 3.38 Å) and 2 Cs at 3.58 Å", "Br3": "3 Na (2 at 2.85 and 1 at 2.89 Å), 1 Tl at 3.37 Å and 2 Cs at 3.87 Å"}, "shortest_distances_of_other_pairs_Å": {"Cs–Na": 3.9}, "lowest_mixture_of_other_formulas": [{"formula": "CsBr", "space_group": "Pm-3m", "share_of_atoms": 0.333, "formation_energy_eV_per_atom": -2.06, "structure_is_from": "the Materials Project"}, {"formula": "NaBr", "space_group": "Fm-3m", "share_of_atoms": 0.333, "formation_energy_eV_per_atom": -1.8, "structure_is_from": "the Materials Project"}, {"formula": "TlBr", "space_group": "Pm-3m", "share_of_atoms": 0.333, "formation_energy_eV_per_atom": -0.954, "structure_is_from": "the Materials Project"}], "energy_above_that_mixture_meV_per_atom": 60}, "structure": {"cell": {"a": 8.379, "b": 5.283, "c": 10.36, "beta": 113}, "sites": [["Cs", "2e", 0.1792, 0.25, 0.2573], ["Na", "2e", 0.1786, 0.25, 0.6336], ["Tl", "2e", 0.5985, 0.25, 0.1147], ["Br", "2e", 0.1511, 0.25, 0.8972], ["Br", "2e", 0.5513, 0.25, 0.7756], ["Br", "2e", 0.8096, 0.25, 0.4663]], "relaxed_in": "r²SCAN+rVV10", "before_relaxation": {"source": "a calculated one from the Alexandria database", "space_group": "P2_1/m", "cell": {"a": 9.212, "b": 5.112, "c": 10.788, "beta": 109.92}, "sites": [["Cs", "2e", 0.2229, 0.25, 0.2498], ["Na", "2e", 0.1518, 0.25, 0.6282], ["Tl", "2e", 0.6736, 0.25, 0.1128], ["Br", "2e", 0.094, 0.25, 0.8769], ["Br", "2e", 0.5111, 0.25, 0.7972], ["Br", "2e", 0.8126, 0.25, 0.4823]]}}, "notes_on_the_results": {"notes": ["The crystal's relaxation moved far from the starting structure.", "Through its 5 Br, Na shares faces with 2 Tl, edges with 2 Na and 1 Tl, and corners with 2 Na (Na–Br–Na 136°) and 1 Tl. Through its 7 Br, Tl shares faces with 2 Na and 2 Tl, edges with 1 Na and 2 Tl, and a corner with 1 Na. That count leaves out Cs.", "No moments survive from a start with parallel spins.", "The band gap is indirect, from a point near k = (0, 0.32, 0.5) to the zone-boundary point k = (0.5, 0, −0.5). The least direct gap lies at a point near k = (0, 0.3, 0.5). Here k is in the reciprocal axes of the conventional cell."], "on_the_method": {"known_error": "On compounds with a large volume per atom in our tests, it missed measured formation enthalpies by 0.06 eV per atom and volumes by 1.7% on average. Its competing phases and elements may have used any of our builds. Put on one zero, their energies agreed within 0.13 meV per atom in nine of ten, but about one magnetic run in fifty ended in another state."}}, "run_times": {"relaxation_and_ground_state": ["The learned potential PET-MAD, first guess at the structure, which DFT may not use (12 atoms): 11 s on 4 vCPUs (AMD EPYC).", "Our DFT code, r²SCAN+rVV10 single point, 2 runs (12 atoms): 4 s (18 k-points) and 8 s (24 k-points, spin-polarised) on 4 vCPUs (AMD EPYC).", "Our DFT code, r²SCAN+rVV10 relaxation, 3 runs (12 atoms): from 4 s (24 k-points, 2 steps) to 8 s (24 k-points, 11 steps) on 16 vCPUs (AMD EPYC), summing to 16 s.", "Our DFT code, r²SCAN+rVV10 single point with band energies (12 atoms, 24 k-points, bands at 66 k-points): 13 s on 16 vCPUs (Intel Xeon).", "Our DFT code, r²SCAN+rVV10 single point with band energies (12 atoms, 24 k-points, bands at 21 k-points): 8 s on 4 vCPUs (AMD EPYC).", "Our DFT code, r²SCAN+rVV10+SOC single point with band energies, 2 runs (12 atoms, 18 k-points): 9 s (with a search for the band edges over many further k-points) and 11 s (bands at 15 k-points) on 16 vCPUs.", "Together these used 15 vCPU-minutes."]}}